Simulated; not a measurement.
{"formula": "TaVO5", "space_group": "Pnma", "property": "core-level shift in X-ray photoemission", "of": {"line": "Ta 4f", "reference": "tantalum, in space group 229"}, "method": {"name": "r²SCAN without spin–orbit coupling, with a core electron taken out of one atom in a supercell of 56 atoms, and the valence electrons relaxed (ΔSCF). Our own script subtracts the reference crystal's result", "program": "VASP 6.6.1, with our DFT code and pydefect 0.10.1 for a charged supercell's images", "known_error": "In our tests on 16 lines of oxides with a gap, 11 shifts were 0.4 to 1.5 eV above the measured ones, by 1.1 on average, and the others, which were Ti's and those of the narrow-gap Bi₂O₂Se, were up to 0.8 below them."}, "notes": ["The hole leaves the supercell charged. The screening part includes a correction of +0.47 eV for its periodic images, with the electrons' permittivity of 4.3 to 4.5 that our DFT code gives in r²SCAN.", "Counted from the valence band's top, as the known error's measurements of such crystals are too, a shift tells as much of that top as of the atom's charge. Counted from the Fermi level, as most spectra are, the line would lie higher by up to that top's real distance from the conduction band. The top is r²SCAN's, whose error differs between kinds of state, so a small shift between two crystals with unlike tops may be the functional's.", "A positive shift is a higher binding energy than the reference's. The initial-state part is from the level's depth in the ground state, and the screening part is positive where the hole is screened less well than in the reference. Satellites, vibrations and surfaces are left out.", "The level's depth is from the crystal's own cell, and the screening part from two runs of the supercell with the same settings, with the hole and without. There the hole's atom is a species of its own, and the others may have softer PAW files.", "The reference was calculated at its measured structure.", "The remaining notes are on the crystal's structure and ground state.", "In our tests on thirteen oxides of pentavalent V, the gap in r²SCAN was from 13% narrower than the measured one to 30% wider, and more often wider."], "values": {"binding_energy_from_the_valence_band_top_eV": 23.7, "binding_energy_shift_eV": 2.1, "initial_state_part_eV": 0.28, "screening_part_eV": 1.82, "counted_from": "the valence band's top", "reference_counted_from": "the Fermi level"}, "structure": {"cell": {"a": 11.896, "b": 5.549, "c": 6.975}, "sites": [["Ta", "4c", 0.0586, 0.25, 0.1573], ["V", "4c", 0.3456, 0.25, 0.9701], ["O", "4a", 0, 0, 0], ["O", "4c", 0.2046, 0.25, 0.0276], ["O", "4c", 0.4233, 0.25, 0.1767], ["O", "8d", 0.1238, -0.0006, 0.3417]], "relaxed_in": "r²SCAN", "starting_structure": "a measured one from the Crystallography Open Database"}, "ground_state": {"method": "r²SCAN", "program": "our DFT code", "energy_above_hull_meV_per_atom": 0, "magnetic_order": "none"}, "run_times": {"this_property": ["Our DFT code, r²SCAN DFPT permittivity and Born charges with their ground state (28 atoms, 48 k-points, 192-point k-mesh for the field's response in a reduced basis): 3.3 min on 16 vCPUs (AMD EPYC).", "pydefect, image-charge correction: 2 s on 4 vCPUs (Intel Xeon).", "Its runs, timed or not, include those on its reference."]}}